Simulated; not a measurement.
{"material": "amorphous Si₇₇Ge₂₃ oxide", "family": "silicate glasses and oxynitrides", "design": {"base": "Si", "second": "Ge", "second_percent": 23, "third": null, "third_percent": 0, "fourth": null, "fourth_percent": 0, "nitrogen": 0}, "nominal_atomic_percent": {"Ge": 7.67, "O": 66.67, "Si": 25.67}, "method": "One cell of this glass, which learned potentials quenched from the melt and DFT then relaxed. One cell's values scatter about the glass's. Springs kept the hot anions from pairing. So fast a quench leaves more disorder than a real glass has, and the composition may really crystallise or unmix. VASP then calculated the cells in r²SCAN+rVV10 at one k-point, without spin. A cell counts as relaxed if no force is over 0.15 eV/Å. A learned potential proposes how the ions follow a strain or a field, and directions in which it slides are pinned. That can leave one cell's modulus a fifth too high. The moduli are Voigt's averages, an upper bound. Neighbours are counted within 1.32 times the cation's usual distance to its three nearest anions, and their means are over the cations. The mean bond length averages each kind of bond's median. The formation energy is from the elements' crystals and molecules, whose runs had their own cutoff and k-meshes, with no correction. The electrons' responses are plain r²SCAN's. The spectrum is of independent electrons on a finer mesh, with the empty bands raised by HSE06's shift. Tauc's line is fitted where α is 30,000 to 100,000 per cm, and no gap is given where it ends well below the cells' lowest transitions. The index is at 633 nm, from ε∞ in a finite field, with that spectrum's dispersion.", "check_against_measurements": {"summary": "Against measurements on dense films and bulk glasses of oxides and oxynitrides, this method's mean error, and its root-mean-square error in a change, were: density 1% low and 5% (45 cases); Young's modulus 18% low and 21% (29 cases); index 1% high and 3% (34 cases); dielectric constant κ 3% low and 37% (76 cases); Tauc gap 13% low and 23% (31 cases, and 1 with no value). Over amorphous materials of all sorts, they were 1% high and 2% for 50 bond lengths, and 1% high and 13% for 53 coordination numbers. No formation energy or thermal conductivity was compared.", "properties": {"density": {"bar": "met", "least_change_taken_as_resolved": "12%"}, "Young's modulus": {"bar": "missed, with an error in a change of 21% (23% among films), against a bar of 11% and 64% for predicting no change", "least_change_taken_as_resolved": "26%"}, "refractive index": {"bar": "missed, with an error in a change of 4.1% among films, against a bar of 3.5% and 19% for predicting no change", "least_change_taken_as_resolved": "7%"}, "dielectric constant κ": {"bar": "missed, with an error in a change of 37% (45% among films), against a bar of 15% and 90% for predicting no change", "least_change_taken_as_resolved": "57%"}, "Tauc gap": {"bar": "missed, with an error in a change of 23%, against a bar of 9% and 39% for predicting no change", "least_change_taken_as_resolved": "26%"}, "mean bond length": {"bar": "missed, with an error in a change of 2.7% among films, against a bar of 2% and 22% for predicting no change", "least_change_taken_as_resolved": "4%"}, "mean coordination number": {"bar": "missed, with an error in a change of 13% (15% among films), against a bar of 10% and 69% for predicting no change", "least_change_taken_as_resolved": "17%"}}}, "atoms_in_the_cell": {"Ge": 7, "O": 66, "Si": 26}, "density_g_per_cm3": 2.673, "youngs_modulus_gpa": 61.205, "mean_coordination": 4.0, "mean_bond_length_angstrom": 1.648, "formation_energy_ev_per_atom": -2.697, "static_dielectric_constant": 4.367, "refractive_index": 1.522, "tauc_gap_ev": 6.143, "bulk_modulus_gpa": 31.768, "shear_modulus_gpa": 25.959, "electronic_dielectric_constant": 2.287, "hse06_gap_between_levels_at_gamma_ev": 5.955, "failures": [], "structure_from_the_learned_potential": {"cubic_cell_side_angstrom": 11.312, "positions_angstrom": {"Ge": [[5.279, 1.833, 9.284], [2.576, 10.797, 2.59], [1.202, 6.215, 1.373], [1.131, 5.535, 6.523], [9.864, 4.142, 8.875], [10.013, 6.788, 10.42], [6.67, 9.01, 1.994]], "O": [[5.057, 3.553, 9.082], [6.44, 4.507, 11.182], [2.214, 10.872, 9.441], [3.823, 4.6, 11.184], [1.722, 4.551, 1.336], [0.091, 3.386, 8.764], [8.116, 8.133, 2.475], [2.499, 0.126, 4.192], [8.227, 0.904, 10.91], [6.931, 8.064, 8.835], [8.783, 8.685, 7.071], [4.571, 6.097, 4.863], [7.299, 10.055, 0.74], [6.712, 5.476, 3.269], [5.965, 8.193, 5.356], [7.895, 3.19, 2.696], [8.279, 0.654, 2.27], [4.623, 1.464, 10.848], [0.991, 11.005, 1.897], [11.128, 5.308, 5.354], [8.836, 3.945, 7.509], [6.907, 1.502, 8.832], [2.057, 8.36, 8.902], [9.936, 7.371, 4.259], [3.017, 9.113, 2.511], [9.529, 5.129, 3.133], [4.245, 1.587, 5.604], [9.178, 9.689, 4.38], [5.257, 8.127, 1.412], [8.93, 3.733, 10.307], [6.546, 1.445, 4.207], [7.57, 5.562, 9.112], [3.885, 0.151, 1.67], [6.179, 9.946, 3.38], [2.177, 1.965, 8.368], [4.595, 10.343, 5.406], [9.456, 1.252, 8.504], [9.485, 8.302, 9.713], [6.077, 6.241, 7.056], [9.864, 10.895, 6.512], [10.375, 5.822, 8.998], [5.124, 6.169, 9.532], [1.395, 7.312, 6.317], [4.166, 5.12, 2.452], [7.228, 10.414, 5.843], [8.104, 4.31, 5.101], [8.679, 6.119, 0.074], [5.991, 1.75, 1.673], [5.142, 3.622, 4.309], [0.782, 9.396, 11.14], [0.62, 6.305, 3.002], [3.388, 9.153, 11.104], [2.544, 11.191, 6.784], [0.105, 1.659, 6.782], [8.087, 10.39, 8.99], [10.691, 8.902, 2.223], [0.093, 6.757, 0.148], [4.418, 0.68, 8.324], [6.492, 2.822, 6.448], [2.085, 5.825, 8.06], [9.969, 10.739, 0.637], [8.91, 1.908, 5.954], [1.552, 3.821, 6.524], [3.516, 2.693, 1.651], [3.894, 7.643, 7.022], [2.731, 7.021, 1.085]], "Si": [[4.505, 1.529, 1.129], [6.408, 6.556, 8.601], [8.059, 4.564, 3.518], [8.18, 0.657, 9.321], [11.29, 9.982, 1.138], [3.318, 4.264, 1.362], [7.183, 1.748, 2.743], [9.479, 8.551, 3.277], [2.407, 7.385, 7.652], [2.097, 9.422, 10.15], [5.085, 4.698, 10.236], [5.593, 2.351, 5.177], [10.662, 5.979, 3.949], [3.638, 8.361, 1.202], [8.355, 8.838, 8.649], [5.171, 5.11, 3.712], [8.445, 11.221, 0.841], [5.083, 7.054, 6.065], [6.017, 9.76, 4.981], [7.876, 4.945, 10.595], [8.766, 9.875, 5.938], [8.067, 3.247, 6.296], [3.471, 0.165, 5.486], [0.999, 2.735, 7.594], [9.919, 1.114, 6.937], [2.813, 0.489, 8.264]]}}, "structure_relaxed_by_dft": {"cubic_cell_side_angstrom": 11.254, "positions_angstrom": {"Ge": [[5.261, 1.835, 9.194], [2.562, 10.731, 2.568], [1.17, 6.165, 1.426], [1.155, 5.503, 6.482], [9.822, 4.138, 8.838], [9.905, 6.758, 10.442], [6.637, 8.952, 1.97]], "O": [[4.987, 3.546, 8.971], [6.349, 4.431, 11.104], [2.215, 10.844, 9.432], [3.736, 4.551, 11.091], [1.661, 4.492, 1.344], [0.131, 3.443, 8.648], [8.101, 8.091, 2.428], [2.474, 0.139, 4.16], [8.213, 0.934, 10.862], [6.862, 8.054, 8.779], [8.765, 8.647, 7.058], [4.549, 6.07, 4.813], [7.226, 10.013, 0.704], [6.667, 5.454, 3.197], [5.971, 8.147, 5.309], [7.866, 3.155, 2.696], [8.243, 0.616, 2.274], [4.621, 1.464, 10.765], [0.993, 10.956, 1.849], [11.021, 5.26, 5.407], [8.772, 3.967, 7.484], [6.907, 1.55, 8.772], [2.064, 8.356, 8.818], [9.874, 7.325, 4.273], [2.994, 9.042, 2.519], [9.495, 5.099, 3.118], [4.195, 1.59, 5.588], [9.117, 9.645, 4.354], [5.23, 8.04, 1.418], [8.881, 3.699, 10.264], [6.505, 1.417, 4.208], [7.522, 5.556, 9.099], [3.885, 0.105, 1.636], [6.166, 9.908, 3.35], [2.207, 1.97, 8.325], [4.565, 10.289, 5.365], [9.452, 1.29, 8.455], [9.384, 8.275, 9.732], [6.082, 6.187, 7.005], [9.838, 10.86, 6.47], [10.314, 5.819, 9.019], [5.064, 6.148, 9.471], [1.483, 7.26, 6.207], [4.113, 5.077, 2.409], [7.192, 10.377, 5.839], [8.03, 4.329, 5.074], [8.573, 6.061, 0.143], [5.966, 1.727, 1.666], [5.119, 3.598, 4.261], [0.778, 9.315, 11.069], [0.662, 6.244, 3.086], [3.384, 9.087, 11.053], [2.514, 11.112, 6.759], [0.146, 1.682, 6.709], [8.054, 10.377, 8.938], [10.68, 8.837, 2.241], [0.012, 6.744, 0.266], [4.428, 0.636, 8.263], [6.442, 2.825, 6.429], [2.031, 5.822, 8.055], [9.899, 10.625, 0.621], [8.876, 1.937, 5.917], [1.664, 3.809, 6.443], [3.478, 2.641, 1.627], [3.928, 7.599, 7.007], [2.689, 6.962, 1.082]], "Si": [[4.489, 1.496, 1.102], [6.362, 6.535, 8.556], [8.013, 4.551, 3.484], [8.171, 0.698, 9.271], [11.238, 9.905, 1.124], [3.257, 4.208, 1.334], [7.149, 1.714, 2.745], [9.445, 8.5, 3.268], [2.423, 7.358, 7.595], [2.099, 9.373, 10.096], [5.004, 4.666, 10.151], [5.549, 2.344, 5.159], [10.604, 5.931, 3.983], [3.614, 8.288, 1.207], [8.298, 8.814, 8.625], [5.131, 5.083, 3.655], [8.394, 11.155, 0.826], [5.088, 7.008, 6.019], [5.998, 9.72, 4.952], [7.8, 4.89, 10.566], [8.733, 9.833, 5.918], [8.013, 3.265, 6.271], [3.435, 0.161, 5.46], [1.058, 2.75, 7.516], [9.902, 1.14, 6.88], [2.815, 0.478, 8.23]]}}, "run_times": ["melt and quench on the learned potential PET-MAD-S 1.6 (with VASP's single points, to correct its pressure), 6 runs (99 to 102 atoms): 7,265 to 12,249 s each on 4 vCPUs (AMD EPYC).", "r²SCAN+rVV10 relaxation in VASP, 6 runs (99 to 102 atoms): 469 to 1,661 s each on 16 vCPUs (AMD EPYC, Intel Xeon).", "r²SCAN response to a field in VASP, 4 runs (99 to 102 atoms): 1,469 to 5,940 s each on 16 vCPUs (AMD EPYC, Intel Xeon).", "r²SCAN response to a field in VASP (again, by damped steps, as the Born charges had missed their sum rule), 2 runs (102 atoms): 2,404 to 3,874 s each on 16 vCPUs (AMD EPYC).", "r²SCAN+rVV10 force constants in VASP, 4 runs (99 to 102 atoms): 943 to 1,497 s each on 16 vCPUs (AMD EPYC, Intel Xeon).", "r²SCAN+rVV10 elastic constants in VASP, 6 runs (99 to 102 atoms): 1,738 to 3,007 s each on 16 vCPUs (AMD EPYC, Intel Xeon).", "HSE06 levels in VASP, 4 runs (99 to 102 atoms): 208 to 281 s each on 16 vCPUs (AMD EPYC, Intel Xeon).", "r²SCAN optical spectrum in VASP, 4 runs (99 to 102 atoms): 490 to 808 s each on 16 vCPUs (AMD EPYC, Intel Xeon)."]}